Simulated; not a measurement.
{"formula": "CeRh3B2", "space_group": "P6/mmm", "property": "magnetic ground state among collinear orders", "method": {"name": "r²SCAN", "program": "dft", "known_error": "On compounds of Ce, Yb and the actinides in our tests, it told rightly whether a magnet has a net moment or is an antiferromagnet in 29 of 41, and gave moments to 30 of 43 that have no magnetic order."}, "notes": ["The moments are spins alone, and a site's is that within a sphere whose radius is about 0.4 of its atom's shortest bond.", "The polarisation is averaged over about 0.1 eV.", "r²SCAN leaves the 4f electron of trivalent Ce at the Fermi level, which can make an insulator a metal. A partly filled 4f shell has several states in r²SCAN, and a calculation can end in one that is up to 0.1 eV per atom above the lowest.", "r²SCAN can give a metal moments that are too large, or that the real one lacks, and can choose the wrong order.", "The moment on Ce is the spin alone, without the orbital moment, which opposes the spin and is usually larger."], "caution": "Some of these results are doubtful; see the notes after them.", "values": {"magnetic_order": "ferromagnetic", "kind_of_order_is_decided_in_this_method": false, "net_moment_μB_per_formula_unit": 0.93, "magnetisation_T": 0.14, "site_moments_μB": {"Ce": 0.89, "Rh": -0.03}, "spin_polarisation_at_fermi_level_percent": 7, "list_of_orders": [{"order": "parallel spins", "energy_meV_per_magnetic_atom": 0}, {"order": "spins opposed in none of the Ce–Ce pairs at 3.06 Å and 2/3 at 5.49 Å", "energy_meV_per_magnetic_atom": 3.4}, {"order": "spins opposed in half of the Ce–Ce pairs at 3.06 Å and 2/3 at 5.49 Å (0.7 μB on Ce)", "energy_meV_per_magnetic_atom": 82}, {"order": "spins opposed in half of the Ce–Ce pairs at 3.06 Å and none at 5.49 Å", "energy_meV_per_magnetic_atom": 87}, {"order": "spins opposed in all of the Ce–Ce pairs at 3.06 Å and none at 5.49 Å (0.7 μB on Ce)", "energy_meV_per_magnetic_atom": 93}]}, "measured": ["The measured magnetic order of its Ce atoms is ferromagnetic, at low temperature (quoted by Amorese et al., arXiv:2211.15264, 2022).", "The measured net moment is 0.45 μB per formula unit, in the basal plane, at a low temperature, by magnetic susceptibility (quoted by Amorese et al., arXiv:2211.15264, 2022). In Ce the orbital moment opposes the spin and is often the larger, so the measured moment can't be compared with a calculated spin, and any nearness of the two is chance.", "A real order can be non-collinear, or repeat over a longer distance than any of the few arrangements that are calculated.", "A measured moment includes the orbital part, which a calculation without spin–orbit coupling leaves out.", "Measured: ordered moment 0.56 μB (CeCo3B2 type, for Ce, localized Ce 4f contribution only, polarized neutron diffraction).", "Measured: ordered moment 0.56 μB (for Ce, polarized neutron diffraction).", "Measured: saturation moment per atom 0.0617 μB (magnetization).", "Measured: saturation moment per atom 0.0633 μB (approximate value).", "Measured: saturation moment per atom 0.0633 μB (ground state).", "Measured: saturation moment per atom 0.067 μB.", "Measured: saturation moment per atom 0.06667 μB (hexagonal, quoted from earlier experiments)."], "structure": {"cell": {"a": 5.503, "c": 3.047}, "sites": [["Ce", "1a", 0, 0, 0], ["Rh", "3g", 0.5, 0, 0.5], ["B", "2c", "1/3", "2/3", 0]], "relaxed_in": "r²SCAN", "starting_structure": "a measured one from the Crystallography Open Database"}, "ground_state": {"method": "r²SCAN", "program": "dft", "energy_above_hull_meV_per_atom": 0}, "notes_on_the_results": {"notes": ["By their coarse meshes of k-points, the list's energies can be several meV off.", "The magnetic order is undecided, since the lowest states are too close to rank with confidence. One of them has opposed spins and no net moment, and the values are for another.", "This is the lowest state found from seven collinear starts. The list's distances and energies, per Ce, are from rougher runs with fewer k-points, on the structure relaxed from parallel spins. With the two compared states relaxed and with the full k-points, the best other state lies 1.0 meV per Ce higher. The list leaves out further states, from +93 up."]}}